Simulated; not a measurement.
{"formula": "Rb3LaNp2O9", "space_group": "P-3m1", "property": "effective masses", "method": {"name": "r²SCAN without spin–orbit coupling or phonons, as the bare bands' conductivity masses, averaged over each edge's carriers at 300 K", "program": "The DFT code and BoltzTraP2 26.3.1"}, "notes": ["A carrier's mass is the harmonic mean over directions.", "The distance to the next band is the least at one k-point, among the states within 0.1 eV of the edge.", "The moments are held in their order, which a real crystal may have lost at 300 K. Another order, even of nearly the same energy, can halve or double a heavy mass.", "Values are capped at 50 mₑ. A heavier mass is only rough, and the interpolation's noise can make it far too light.", "In reality an actinide's 5f bands are much changed by spin–orbit coupling and by correlation, which are left out, so the figures for any edge that is made of them are only a rough guide.", "The remaining notes are on the crystal's structure and ground state.", "A partly filled 5f shell has several states in r²SCAN, and a calculation can end in one that is up to 0.1 eV per atom above the lowest, with another gap and another ranking of the magnetic orders.", "The ground state's moments on neptunium are the spins alone, without the orbital moments that spin–orbit coupling brings. The real moments on neptunium, and their order, may be quite different, or they may vanish.", "r²SCAN puts the filled 5f levels of neptunium too high and the empty ones too low, so the real gap may be much wider than r²SCAN's, as it was by 1.5 to 2 eV in our tests of three dioxides.", "With spin–orbit coupling a gap in r²SCAN is usually too narrow, so it needn't be nearer the real one than the gap without.", "r²SCAN can choose the wrong magnetic order, or give one to a crystal that really has none."], "caution": "Some of these results are doubtful; see the notes after them.", "values": {"electron_mass_mₑ": 6.2, "electron_masses_by_direction_mₑ": {"in the ab plane": 4.5, "along c": 25}, "electron_density_of_states_mass_mₑ": 8.3, "effective_density_of_conduction_states_at_300_K_per_cm3": 6e+20, "conduction_bottom_at": "Γ", "distance_to_the_next_conduction_band_of_its_spin_eV": 0.0, "hole_mass_mₑ": "over 50", "hole_masses_by_direction_mₑ": {"in the ab plane": "over 50", "along c": "over 50"}, "hole_density_of_states_mass_mₑ": 39, "effective_density_of_valence_states_at_300_K_per_cm3": 6.1e+21, "valence_top_at": "K", "distance_to_the_next_valence_band_of_its_spin_eV": 0.42}, "structure": {"cell": {"a": 6.183, "c": 7.593}, "sites": [["Rb", "1a", 0, 0, 0], ["Rb", "2d", "1/3", "2/3", 0.3355], ["La", "1b", 0, 0, 0.5], ["Np", "2d", "1/3", "2/3", 0.841], ["O", "3e", 0.5, 0, 0], ["O", "6i", 0.1804, 0.8196, 0.6875]], "relaxed_in": "r²SCAN", "starting_structure": "a calculated one from the Alexandria database"}, "ground_state": {"method": "r²SCAN", "program": "dft", "energy_above_hull_meV_per_atom": 22, "magnetic_order": "antiferromagnetic"}, "notes_on_the_results": {"notes": ["Two bands of one spin meet at the conduction bottom, to within 5 meV.", "The valence band comes within 0.02 eV of its top at Γ too.", "Holes, whose edge lies at K: 4000 mₑ in the ab plane and 340 along c, with a harmonic mean of 870. Their band comes within 0.02 eV of that edge at Γ, where the gap counts as direct. Their density-of-states mass, with all bands and valleys, is 39.1 mₑ. At the edge's own wavevector, the next band of its spin lies 0.60 eV lower. Among the states within 0.1 eV of the edge, that vertical distance falls to about 0.42 eV.", "The gap of these bands, 2.02 eV, is well under HSE06's, 3.66, so their edges may be other states than the real ones, or have other shapes."], "on_the_method": {"known_error": "We have no test on magnets or on bands as narrow as its electrons' and holes', whose masses depend strongly on the functional, and whose real carriers often hop as small polarons."}}, "run_times": {"this_property": ["r²SCAN single point with band energies, 4 runs (15 atoms, 144 k-points, spin-polarised): from 22 s (bands at 38 k-points) to 2.3 min (bands at 320 k-points) on 16 vCPUs, summing to 6.3 min.", "BoltzTraP2, band interpolation and Boltzmann transport (15 atoms, 18 bands, 180 irreducible k-points): 8 s on 4 vCPUs (AMD EPYC).", "Together these used 1.7 vCPU-hours."]}}